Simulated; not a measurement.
{"formula": "Ca3Mg4", "space_group": "P6_3/m", "property": "orbital make-up of the electronic states", "method": {"name": "r²SCAN, with Löwdin's projections of the states", "program": "our DFT code", "known_error": "In our tests on 61 crystals, our DFT code and VASP agreed within 0.05 eV on a centre and 1 point on a share nine times in ten, but another choice of orbitals often changes a share by 10 to 60% of itself, and typically moves a centre by 0.1 eV, or by 0.3 for an early metal's d and 0.7 for a metal's p."}, "notes": ["Our DFT code projects the states on free atoms' orbitals, made orthogonal by Löwdin's method, and our own script averages over energy, so counts and shares are approximate.", "Densities of states are of both spins, and are converged to about 5%, except beside narrow peaks and in dips. Those at the Fermi level are averaged over about 0.1 eV, so beside a steep edge they take in its tail.", "The empty d shell of Ca is projected on for the shares, and not for the counts.", "The d shell of Ca is wide enough to take in part of the neighbours' states, so its weight at the Fermi level can be too high."], "caution": "Some of these results are doubtful; see the notes after them.", "structure": {"cell": {"a": 9.505, "c": 5.461}, "sites": [["Ca", "6h", 0.4503, 0.0918, 0.25], ["Mg", "2c", "1/3", "2/3", 0.25], ["Mg", "6h", 0.046, 0.8293, 0.25]], "relaxed_in": "r²SCAN", "starting_structure": "a calculated one from the Open Quantum Materials Database"}, "values": {"states_at_the_fermi_level_per_eV_per_atom": 0.76, "mean_states_per_eV_per_atom_in_ranges_from_the_fermi_level": {"−1.5 to 0 eV": 0.58, "−0.3 to 0 eV": 0.7, "0 to 0.3 eV": 0.79, "0 to 1.5 eV": 0.77}, "shares_at_the_fermi_level_percent": {"Ca 3d": 50, "the rest": 50}, "states_at_the_fermi_level_per_eV_per_atom_of_its_element": {"Ca 3d": 0.9}}, "ground_state": {"method": "r²SCAN", "program": "our DFT code", "energy_above_hull_meV_per_atom": 97, "magnetic_order": "none"}, "notes_on_the_results": {"notes": ["This analysis names no shell of its elements.", "Within 1.5 eV of the Fermi level the density of states, per eV and atom and averaged over about 0.1 eV, is highest (0.83) at +0.75 eV. Within 1.5 eV of the Fermi level it is lowest (0.46) at the lower end of that range.", "The rest of the states lies in shells that aren't named, such as most elements' outer s, or in no orbital, as between the atoms. At the Fermi level it is so large that the named shells are a poor description. Most metals' empty p shells aren't projected on, so their neighbours' counts and shares take in part of that weight."]}, "run_times": {"this_property": ["Our DFT code, r²SCAN single point with density of states (14 atoms, 175 k-points, 768-point k-mesh for the density of states): 40 s on 16 vCPUs (Intel Xeon)."]}}